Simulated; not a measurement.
{"formula": "AgIn5S8", "space_group": "C2", "property": "spin–orbit splittings at the band edges", "method": {"name": "r²SCAN with spin–orbit coupling", "program": "dft", "known_error": "In our tests on 11 semiconductors with no atom heavier than tellurium, r²SCAN's split-off energies were typically 5% under the measured ones (in Carrier and Wei, arXiv:cond-mat/0403409), while its gaps are usually too narrow, and its spin splittings have had only one test against measurement (Sakano et al., arXiv:1205.3005)."}, "notes": ["The bands, and so the gap, were made self-consistent with spin–orbit coupling, with no atom moved.", "The remaining notes are on the crystal's structure and ground state.", "r²SCAN+rVV10 puts Cu's and Ag's filled d levels too high, so such a compound's gap is typically 0.6 to 1.1 eV too narrow, and can close."], "values": {"r²SCAN_gap_without_the_coupling_eV": 0.99, "r²SCAN_gap_with_the_coupling_eV": 0.99, "valence_top_at": "Γ", "conduction_bottom_at": "Γ", "valence_spin_splitting_meV": 0, "valence_spin_splitting_coefficient_α_eV_Å": 0.07, "conduction_spin_splitting_meV": 0, "conduction_spin_splitting_coefficient_α_eV_Å": "under 0.05"}, "measured": ["Measured on AgIn5S8 (Fd-3m): band gap 1.8 eV (Pt-loaded photocatalyst).", "Measured on AgIn5S8 (Fd-3m): band gap 1.8 eV (300 K)."], "structure": {"cell": {"a": 7.953, "b": 11.136, "c": 7.97, "beta": 90.45}, "sites": [["Ag", "2a", 0, 0, 0], ["In", "2a", 0, 0.4814, 0], ["In", "2b", 0, 0.0067, 0.5], ["In", "2b", 0, 0.4903, 0.5], ["In", "4c", 0.2383, 0.2426, 0.2394], ["S", "4c", 0.0086, 0.6235, 0.2487], ["S", "4c", 0.0263, 0.134, 0.7463], ["S", "4c", 0.244, 0.8627, 0.4899], ["S", "4c", 0.2481, 0.858, 0.0194]], "relaxed_in": "r²SCAN+rVV10", "starting_structure": "a guess, made by putting other elements into another crystal's structure, and relaxing or resizing it with learned potentials"}, "ground_state": {"method": "r²SCAN+rVV10", "program": "dft", "energy_above_hull_meV_per_atom": 64, "magnetic_order": "none"}, "notes_on_the_results": {"notes": ["Without the coupling, the valence edge at Γ has three levels within 238 meV. With it, the second pair of levels there lies 142 meV lower than the first, and the third 241 meV lower. The closest fit to one threefold level has a split-off energy of 30 meV. That doesn't count as a value, since unrelated levels can fit so small an energy by chance.", "Without the coupling, the conduction edge isn't a threefold level that lies clear of the other bands, so it gets no split-off energy.", "Spins at the valence edge: the band's two branches lie within 1 meV of each other. Near Γ they part by 2αk, with a linear coefficient α of 0.07 eV Å roughly along [3 0 2], under 0.05 along [0 1 0], and next to nothing at right angles to both. The spins point towards the point or away from it, in a radial pattern, one way where k lies roughly along [3 0 2] and the other way where it lies across that. Their component along any one axis makes up at most 85% of their squared length, with each direction of k weighted by its splitting squared. Rashba's pattern makes up 1% of the spins' squared length, with the same weights.", "Spins at the conduction edge: the band's two branches lie within 1 meV of each other. Near Γ they have no splitting that is linear in k, or one with a coefficient under 0.05 eV Å. The fit gives about 0.009, which is too small to be resolved here.", "The remaining notes are on the crystal's structure and ground state.", "The crystal lies 64 meV per atom above another structure of this formula, one from the Materials Project in space group F-43m."]}, "run_times": {"this_property": ["r²SCAN single point (14 atoms, 30 k-points): 13 s on 4 vCPUs (AMD EPYC).", "r²SCAN single point (14 atoms, 128 k-points): 12 s on 16 vCPUs (AMD EPYC).", "r²SCAN single point with band energies (14 atoms, 60 k-points, bands at 118 k-points): 22 s on 16 vCPUs (AMD EPYC).", "r²SCAN single point with band energies (14 atoms, 60 k-points, bands at 15 k-points): 29 s on 4 vCPUs (AMD EPYC).", "r²SCAN+SOC single point with band energies (14 atoms, 48 k-points, with a search for the band edges over many further k-points): 49 s on 16 vCPUs (AMD EPYC).", "Together these used 25 vCPU-minutes."]}}